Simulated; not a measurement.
{"formula": "C10H12O3", "space_group": "P2_1", "property": "band gap", "method": {"name": "HSE06, without phonons or spin–orbit coupling, but for the values that name the coupling", "program": "dft", "known_error": "In our tests on crystals of molecules or rare-gas atoms, HSE06's gap was 2 to 4.6 eV narrower than our G₀W₀'s and 3.8 narrower than one measured band gap, though 0.3 above one edge of absorption."}, "notes": ["HSE06's band edges were sought on its k-mesh, at points where the ground state's bands lie at or near their edges, and where its own levels pointed to a narrower gap. So a place that symmetry doesn't fix is usually taken from those bands, and is only rough.", "Coordinates of k are in the reciprocal axes of the conventional cell."], "values": {"band_gap_eV": 5.12, "gap_type": "indirect", "valence_top_at": "zone-boundary point k = (0, 0.5, 0.5)", "conduction_bottom_at": "zone-boundary point k = (0.5, 0, −0.5)", "least_direct_gap_eV": 5.33, "least_direct_gap_at": "near k = (0.33, 0, 0.33)", "band_gap_with_spin_orbit_eV": 5.12}, "structure": {"cell": {"a": 7.939, "b": 5.218, "c": 10.746, "beta": 109.43}, "sites": [["C", "2a", 0.0134, 0, 0.2075], ["C", "2a", 0.1151, 0.1756, 0.1464], ["C", "2a", 0.1592, 0.6128, 0.7848], ["C", "2a", 0.1806, 0.5524, 0.5586], ["C", "2a", 0.2244, 0.4664, 0.6885], ["C", "2a", 0.2412, 0.4224, 0.4688], ["C", "2a", 0.2772, 0.0591, 0.1261], ["C", "2a", 0.3279, 0.2458, 0.7268], ["C", "2a", 0.3468, 0.2046, 0.5083], ["C", "2a", 0.3894, 0.1161, 0.6372], ["H", "2a", 0.0105, 0.3156, 0.8443], ["H", "2a", 0.103, 0.9576, 0.3076], ["H", "2a", 0.1002, 0.7242, 0.5285], ["H", "2a", 0.1332, 0.8117, 0.7503], ["H", "2a", 0.2081, 0.4936, 0.3686], ["H", "2a", 0.2301, 0.9156, 0.0471], ["H", "2a", 0.3238, 0.3675, 0.0333], ["H", "2a", 0.3645, 0.1783, 0.828], ["H", "2a", 0.354, 0.9531, 0.2147], ["H", "2a", 0.4039, 0.6613, 0.9093], ["H", "2a", 0.3986, 0.1049, 0.4402], ["H", "2a", 0.4717, 0.9471, 0.6696], ["O", "2a", 0.0741, 0.3979, 0.1176], ["O", "2a", 0.2866, 0.6115, 0.9147], ["O", "2a", 0.3917, 0.2418, 0.0994]], "relaxed_in": "r²SCAN+rVV10", "starting_structure": "a measured one from the Crystallography Open Database"}, "ground_state": {"method": "r²SCAN+rVV10", "program": "dft", "energy_above_hull_meV_per_atom": 178, "band_gap_eV": 4.1, "magnetic_order": "none"}, "notes_on_the_results": {"notes": ["Spin–orbit coupling doesn't change the gap in r²SCAN on this structure, and so is taken not to change HSE06's.", "The remaining notes are on the crystal's structure and ground state.", "Its volume ends 8% smaller than in the measured structure from which it began. The calculation leaves out thermal and zero-point expansion."]}, "run_times": {"this_property": ["HSE06 single point with band energies (50 atoms, 12 k-points, bands at 7 k-points): 19 s on 16 vCPUs (AMD EPYC).", "r²SCAN single point, 2 runs (50 atoms): 7 s (24 k-points) and 25 s (96 k-points) on 16 vCPUs (Intel Xeon).", "r²SCAN single point with band energies, 3 runs (50 atoms, 24 k-points): from 16 s (bands at 25 k-points) to 33 s (bands at 77 k-points) on 16 vCPUs (Intel Xeon), summing to 76 s.", "r²SCAN+SOC single point with band energies (50 atoms, 24 k-points, with a search for the band edges over many further k-points): 2.6 min on 16 vCPUs (Intel Xeon).", "Together these used 75 vCPU-minutes.", "Of these, the runs added for a study of the band edges with spin–orbit coupling (methods run: r²SCAN, r²SCAN+SOC) used 70 vCPU-minutes.", "A calculation may also rest on runs that weren't added for it."]}}